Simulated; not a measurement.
{"formula": "Nb2PdSe4S2", "space_group": "C2/m", "property": "one free layer's structure and bands, and the energy to peel it off the crystal", "method": {"name": "r²SCAN+rVV10", "program": "dft", "known_error": "In our tests its exfoliation energies lay within the wide scatter of measurements for three crystals and 35% under the one measurement for a fourth, and of gapless layers only graphene has been compared, whose work function it put 0.3 eV too low."}, "notes": ["The layer's values leave out spin–orbit coupling.", "The shortest contact between the crystal's layers is Se–Se.", "The layer was relaxed with about 14 Å of vacuum between its images, keeping its symmetry, and wasn't tested for distortions or unstable vibrations. Its cell is converged to about 0.3% by its stress, with any steps made between relaxations in fixed cells.", "The space group and the ground state are the bulk crystal's, as are the sizes of the errors in the later notes, though their warnings about the method hold for the layer too."], "caution": "Some of these results are doubtful; see the notes after them.", "structure": {"free_layer": {"layer_group_in_its_standard_setting": "c2/m11", "cell": {"a": 3.356, "b": 9.439, "gamma": 100.24}, "columns": ["element", "x", "y", "height_Å"], "atoms": [["Pd", 0.0, 0.0, 0.0], ["Nb", 0.3479, 0.6958, -0.451], ["Nb", 0.6521, 0.3042, 0.451], ["Se", 0.9196, 0.8393, -1.944], ["Se", 0.1082, 0.2163, -1.396], ["Se", 0.8918, 0.7837, 1.396], ["Se", 0.0804, 0.1607, 1.944], ["S", 0.7585, 0.517, -1.251], ["S", 0.2415, 0.483, 1.251]], "relaxed_in": "r²SCAN+rVV10"}, "bulk_crystal": {"cell": {"a": 12.508, "b": 3.358, "c": 10.316, "beta": 116.9}, "sites": [["Pd", "2a", 0, 0, 0], ["Nb", "4i", 0.3153, 0, 0.7023], ["Se", "4i", 0.0079, 0, 0.2423], ["Se", "4i", 0.2194, 0, 0.1271], ["S", "4i", 0.3325, 0, 0.4598]], "relaxed_in": "r²SCAN+rVV10", "starting_structure": "a calculated one from the Open Quantum Materials Database"}}, "values": {"exfoliation_energy_meV_per_Å2": 22.1, "exfoliation_energy_meV_per_atom": 77, "layer_band_gap_eV": 0.0, "layer_states_at_fermi_level_per_eV_per_atom": 0.19, "layer_band_overlap_eV": 0.54, "layer_work_function_eV": 5.34, "layer_magnetic_order": "none", "layer_thickness_between_outermost_nuclei_Å": 3.89, "layer_strain_when_freed_percent": {"least": -0.5, "greatest": -0.1}, "layer_spacing_in_the_crystal_Å": 6.16, "shortest_contact_between_layers_Å": 3.48}, "ground_state": {"method": "r²SCAN+rVV10", "program": "dft", "energy_above_hull_meV_per_atom": 7, "magnetic_order": "none"}, "notes_on_the_results": {"notes": ["The layer's bands overlap only slightly, and the method makes gaps too narrow, so the real layer may have one."]}, "run_times": {"this_property": ["r²SCAN+rVV10 single point, 14 runs (9 atoms): from 11 s (102 k-points, cell with vacuum) to 65 s (1,122 k-points) on 16 vCPUs, summing to 7.7 min.", "r²SCAN+rVV10 relaxation in a fixed cell, 4 runs (9 atoms, 102 k-points, cell with vacuum): from 13 s (4 steps) to 21 s (5 steps) on 16 vCPUs (AMD EPYC), summing to 70 s.", "r²SCAN+rVV10 single point with band energies, 2 runs (9 atoms, 102 k-points, cell with vacuum): 14 s (bands at 38 k-points) and 22 s (bands at 114 k-points) on 16 vCPUs (AMD EPYC).", "Together these used 2.5 vCPU-hours."]}}